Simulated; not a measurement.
{"formula": "TlNpMoO6", "space_group": "P-31c", "property": "band gap", "method": {"name": "HSE06, without phonons or spin–orbit coupling", "program": "dft", "known_error": "We have no test on such magnets, and in our tests on four magnetic dioxides of actinides HSE06 missed the measured gap by 0.3 eV on average."}, "notes": ["The least direct gap is taken within one spin.", "Spin–orbit coupling, which is left out, splits a partly filled f shell, and may change this gap markedly.", "The remaining notes are on the crystal's structure and ground state.", "A partly filled 5f shell has several states in r²SCAN, and a calculation can end in one that is up to 0.1 eV per atom above the lowest, with another gap and another ranking of the magnetic orders.", "The ground state's moments on neptunium are the spins alone, without the orbital moments that spin–orbit coupling brings. The real moments on neptunium, and their order, may be quite different, or they may vanish.", "r²SCAN puts the filled 5f levels of neptunium too high and the empty ones too low, so the real gap may be much wider than r²SCAN's, as it was by 1.5 to 2 eV in our tests of three dioxides.", "r²SCAN can choose the wrong magnetic order, or give one to a crystal that really has none."], "caution": "The crystal's structure or ground state is in some doubt; see the notes after the results.", "structure": {"cell": {"a": 5.545, "c": 11.825}, "sites": [["Tl", "2b", 0, 0, 0], ["Np", "2c", "1/3", "2/3", 0.25], ["Mo", "2d", "2/3", "1/3", 0.25], ["O", "12i", 0.0279, 0.3984, 0.6588]], "relaxed_in": "r²SCAN", "starting_structure": "a calculated one from the Alexandria database"}, "values": {"band_gap_eV": 2.36, "gap_type": "between opposite spins", "valence_top_at": "Γ", "conduction_bottom_at": "M", "least_direct_gap_eV": 2.62, "least_direct_gap_at": "M", "band_gap_with_spin_orbit_eV": null}, "ground_state": {"method": "r²SCAN", "program": "dft", "energy_above_hull_meV_per_atom": 129, "band_gap_eV": 0.82, "band_gap_with_spin_orbit_eV": 0.73, "magnetic_order": "ferromagnetic", "kind_of_order_is_decided_in_this_method": false}, "notes_on_the_results": {"notes": ["The valence top is in the minority spin, and the conduction bottom in the other.", "HSE06 with spin–orbit coupling isn't set up here for magnets. The change that the coupling makes in r²SCAN would leave a gap of 2.26 eV, but what it does to this partly filled shell there needn't hold in HSE06.", "The remaining notes are on the crystal's structure and ground state.", "The magnetic order is undecided, since the lowest states are too close to rank with confidence.", "A distortion to a lower symmetry strains the crystal by up to 2.3% and shifts atoms by up to 0.08 Å, which is averaged out in the structure that is given."]}, "run_times": {"this_property": ["HSE06 single point with band energies, 2 runs (18 atoms, 30 k-points, bands at 6 k-points, spin-polarised): 3.5 to 4.5 min each on 16 vCPUs (AMD EPYC).", "PBEsol+U single point, 2 runs (18 atoms, 12 k-points, spin-polarised): 25 to 26 s each on 4 vCPUs (Intel Xeon).", "PBEsol+U search for the lowest filling of the orbitals (18 atoms, 12 k-points, spin-polarised, light settings): 2.4 min on 4 vCPUs (Intel Xeon).", "Together these used 2.4 vCPU-hours."]}}